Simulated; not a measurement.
{"formula": "Ca2Ti7O16", "space_group": "R-3", "property": "surface energy and band edges", "of": {"face": "(0 2 -2 1)", "termination": "O, with 3 O at 0.18 Å and Ti at 0.31 Å beneath it as cut"}, "method": {"name": "r²SCAN on a slab, with HSE06 for the band edges that are marked so", "program": "dft", "known_error": "In our tests on ten faces, ionisation energies were on average 0.4 eV off in HSE06 and 0.8 in r²SCAN, and up to 1.1 and 1.7 too low (MgO), and seven faces' affinities 0.3 and 0.4 eV off on average, and up to 0.9 and 1.2; the surface energy is untested."}, "notes": ["The band edges are the crystal's own, and leave out the face's states in the gap.", "The cut parts a slightly buckled plane of atoms, and a face that ends in the whole plane can have very different values.", "The cut breaks 18.0 Ti–O (1.94 to 2.20 Å) and 4.0 Ca–O (2.41 to 2.48 Å) bonds per nm², for the two new faces together.", "The slab is bare and stoichiometric. A learned potential (PET-OMat) chose its cut and starting positions, from which r²SCAN relaxed it, with its middle held. A reconstruction may have been missed.", "The remaining notes are on the crystal's structure and ground state.", "The gap in r²SCAN is typically 20 to 30% too narrow, by our tests."], "caution": "Some of these results are doubtful; see the notes after them.", "values": {"surface_energy_J_per_m2": 1.01, "ionisation_energy_eV": 6.91, "electron_affinity_eV": 3.96, "ionisation_energy_hse06_eV": 7.65, "electron_affinity_hse06_eV": 3.49, "gap_at_face_eV": 2.78, "filled_surface_states_above_valence_top_eV": 0.17, "tensile_surface_stress_averaged_over_directions_N_per_m": 1.0, "outer_atoms_move_out_from_slab_middle_A": {"O": -0.14}}, "structure": {"cell": {"a": 6.033, "c": 24.752}, "sites": [["Ca", "6c", 0, 0, 0.3327], ["Ti", "3a", 0, 0, 0], ["Ti", "18f", 0.0006, 0.3767, 0.1157], ["O", "6c", 0, 0, 0.2341], ["O", "6c", 0, 0, 0.428], ["O", "18f", 0.0087, 0.7285, 0.9573], ["O", "18f", 0.0186, 0.7327, 0.1367]], "relaxed_in": "r²SCAN", "starting_structure": "a guess, made by putting other elements into another crystal's structure, and relaxing or resizing it with learned potentials", "slab": {"atoms": 150, "thickness_A": 15.6, "surface_cell": {"a": 6.03, "b": 16.86, "gamma": 100.3}}}, "ground_state": {"method": "r²SCAN", "program": "dft", "energy_above_hull_meV_per_atom": 43, "magnetic_order": "none"}, "notes_on_the_results": {"notes": ["The gap at the face isn't converged with thickness: a thinner slab's is at most 2.41 eV.", "The surface stress isn't converged with thickness: a thinner slab gives 1.3 N/m."]}, "run_times": {"this_property": ["The learned potential PET-OMat, first guess at the structure, which DFT may not use (25 atoms): 9 s on 4 vCPUs (AMD EPYC).", "The learned potential PET-OMat, screening and relaxations of candidate slabs, 4 runs: from 2.6 min (at most 128 atoms, 1 face) to 9.1 min (at most 128 atoms, 12 faces) on 16 vCPUs (AMD EPYC), summing to 19 min.", "r²SCAN relaxation in a fixed cell, 6 runs (cell with vacuum): from 51 s (100 atoms, 3 k-points, 7 steps) to 2.2 min (150 atoms, 6 k-points, 7 steps) on 16 vCPUs (Intel Xeon), summing to 8.6 min.", "r²SCAN single point, 10 runs: from 9 s (50 atoms, 24 k-points) to 3.1 min (150 atoms, 8 k-points, cell with vacuum) on 16 vCPUs, summing to 9.9 min.", "r²SCAN single point, 2 runs (25 atoms): 27 s (54 k-points) and 39 s (80 k-points) on 4 vCPUs (Intel Xeon).", "r²SCAN single point with band energies, 3 runs (150 atoms, bands at 17 k-points, cell with vacuum): from 3.0 min (8 k-points) to 4.8 min (6 k-points) on 16 vCPUs (Intel Xeon), summing to 11 min.", "r²SCAN single point with band energies, 2 runs (25 atoms, bands at 1 k-point): 13 s (49 k-points) and 19 s (32 k-points) on 4 vCPUs (Intel Xeon).", "HSE06 single point with band energies (25 atoms, 49 k-points, bands at 3 k-points): 46 s on 16 vCPUs (Intel Xeon).", "HSE06 single point, 3 runs (100 atoms, cell with vacuum): from 1.7 min (2 k-points) to 5.0 min (4 k-points) on 16 vCPUs (Intel Xeon), summing to 9.3 min.", "Together these used 16 vCPU-hours.", "These runs were for 3 cuts of its faces together."]}}